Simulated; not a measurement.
{"formula": "BN", "space_group": "P6_3/mmc", "property": "point defect", "of": {"defect": "interstitial Ta"}, "method": {"name": "HSE06 supercell at one k-point, with the atoms relaxed from where r²SCAN+rVV10 left them after a search in PBEsol, and corrected for its size, with r²SCAN+rVV10's changes of energy in a larger supercell of 200 atoms", "program": "VASP 6.6.1, with our DFT code for the band gap and the permittivities, and pydefect 0.10.1 for the correction", "known_error": "Twelve levels of V to Ni in five semiconductors, none an oxide or halide, lay 0.2 eV too near the valence band on average and up to 0.75; those tests had no larger supercell, no relaxation in the hybrid and no 4d or 5d guest. This method failed a later check on impurities of many sorts, though it would have passed without the cases in Ge. It missed 11 of 52 measured levels, and we allowed at most a fifth. With each missed one put at a band edge, it was off by 17% of the gap on average, and a guess of mid-gap by 24%. That leaves out 54 more, which it hadn't settled or hadn't been run for. Of the 33 in hosts other than Ge it missed 2, and was off by 9%, against that guess's 24%."}, "notes": ["Charges from +5 to −1 were calculated, in a supercell of 96 atoms whose images lie 9.9 Å apart. There, at one mean-value k-point, away from Γ, VASP relaxed 16 defect structures with PBEsol, and then, with r²SCAN+rVV10, the best at each charge that the defect held. A relaxation stops, often at its first step in the second functional, once it is predicted to gain under 4 meV more in the first or 8 meV in the second, and that gain is counted. One that runs out of steps may have up to 50 meV left. The size correction (after Kumagai and Oba) uses a static permittivity of 3.2 to 6.3 by axis.", "Where Ta has a partly filled d or f shell, its levels are less sure, since its starting structures and spins come from semilocal functionals, and a hybrid too can misplace such a shell.", "Each charge's spin was chosen at a k-point that splits degenerate levels, and in PBEsol unless another came close there, so a higher one may be the true one. Only its likeliest places were calculated, so a lower one may have been missed. Only the nearest neighbours are listed, so longer bonds may be left out.", "Spin–orbit coupling is left out, though it is strong in the 5d shell of Ta, so any level or spin that involves that shell is less sure.", "The remaining notes are on the crystal's structure and ground state.", "The gap in r²SCAN+rVV10 is typically 20 to 30% too narrow, by our tests."], "caution": "Some of these results are doubtful; see the notes after them.", "structure": {"cell": {"a": 2.501, "c": 6.526}, "sites": [["B", "2c", "1/3", "2/3", 0.25], ["N", "2d", "1/3", "2/3", 0.75]], "relaxed_in": "r²SCAN+rVV10", "starting_structure": "a measured one from the Crystallography Open Database"}, "values": {"host_band_gap_eV": 5.52, "stable_charges": [2, 1, 0, -1], "transition_levels": [{"charges": "+2/+1", "above_valence_band_eV": 1.98, "below_conduction_band_eV": 3.54}, {"charges": "+1/0", "above_valence_band_eV": 2.98, "below_conduction_band_eV": 2.54}, {"charges": "0/-1", "above_valence_band_eV": 4.65, "below_conduction_band_eV": 0.87}], "capture_of_a_carrier": {"charge_before": 0, "captures": "hole", "zero_phonon_line_eV": 2.98, "relaxation_energy_eV": 0.49, "mean_phonon_energy_meV": 111, "huang_rhys_factor": 4.4, "classical_barrier_to_nonradiative_capture_eV": 3.14, "emission_peak_if_radiative_eV": 2.49, "emission_width_at_300_K_eV": 0.56}}, "ground_state": {"method": "r²SCAN+rVV10", "program": "our DFT code", "energy_above_hull_meV_per_atom": 0, "magnetic_order": "none"}, "notes_on_the_results": {"notes": ["VASP then relaxed the perfect cell and seven of the defect's structures in HSE06, on the same lattice but without dispersion forces. The perfect cell's atoms hardly moved. The valence-band top is the perfect cell's highest level, moved by r²SCAN's step from its k-point to the true top, and the gap of 5.5 eV is HSE06's by our DFT code.", "With r²SCAN+rVV10, VASP also relaxed the states that are stable or nearly so in a larger supercell, of 200 atoms whose images lie 12.5 Å apart, and corrected them likewise. That changed their energies by −0.05 eV at +2, −0.05 eV at +1, −0.09 eV at 0 and −0.10 eV at −1. HSE06 wasn't run in that cell, and its energies at those charges are given the same changes.", "As the Fermi level rises through the gap, the defect's charge goes from +2 to +1, then 0, then −1. (+2/+1) lies 1.98 eV above the valence-band top and 3.54 eV below the conduction-band bottom. (+1/0) lies 2.98 eV above the valence-band top and 2.54 eV below the conduction-band bottom. (0/−1) lies 4.65 eV above the valence-band top and 0.87 eV below the conduction-band bottom.", "Counting from the valence-band top, the study from r²SCAN+rVV10's energies, in the same gap, has (+2/+1) at 1.99 eV; (+1/0) at 2.98 eV; (0/−1) at 4.54 eV.", "At a charge of +2, with three unpaired electrons and 83% of the atoms' spin on one Ta, it has 6 N at 2.32 Å and 6 B at 2.45 Å. At a charge of +1, with two unpaired electrons and 82% of the atoms' spin on one Ta, it has 6 N at 2.32 Å and 6 B at 2.32 to 2.41 Å. At a charge of 0, with one unpaired electron and 86% of the atoms' spin on one Ta, it has 6 B at 2.32 Å and 6 N at 2.33 Å. At a charge of −1, it has 6 B at 2.29 to 2.33 Å and 6 N at 2.34 to 2.37 Å.", "The defect's own relaxation in HSE06 gained 0.03 eV at +5, 0.02 eV at +4, 0.03 eV at +3, 0.04 eV at +2, 0.05 eV at +1, 0.01 eV at 0 and 0.05 eV at −1.", "At a charge of 0 the defect can capture a hole from the valence-band top, which frees 2.98 eV. The atoms then move, by 0.9 amu^½ Å in mass-weighted distance, and give 0.49 eV to phonons, so the emission peaks at 2.49 eV. Of that relaxation, 0.13 eV is the correction for the cell's size, mostly for the ions' polarisation beyond it. The motion and its forces are only those within the cell. By the forces that set off that motion, the phonons' mean energy is 111 meV, and so the Huang–Rhys factor is 4.4. That makes the band 0.55 eV wide at half its height in the cold, and 0.56 eV at 300 K. The two states' parabolas cross 3.1 eV up, which is the classical barrier to capture without light. Any error in HSE06's gap passes into these energies. Stiff modes rule the phonons' mean energy, so the Huang–Rhys factor is a lower bound. This isn't the light of a transition within Ta's own d or f shells, which wasn't calculated. In our one test, HSE06 put the emission of C in GaN 0.6 eV too low.", "HSE06 often makes so wide a gap too narrow, by a few tenths of an eV or, in the widest, by over 2 eV, so levels may lie further from one edge or both than is given, and one just inside the true gap may be missed.", "The functionals r²SCAN+rVV10 and HSE06 agree that this defect can turn positive (a donor level) or negative (an acceptor level), and that it is stable at a charge of +2, +1, 0 and −1. A level counts here however deep it is, and needn't dope the crystal. Of the levels that can be compared, (0/−1) differs most: r²SCAN+rVV10 and HSE06 put it 82% and 84% of the way up their gaps, and differ by 2% of the gap. These results aren't independent: the hybrid starts from r²SCAN+rVV10's structures and spins and tries no other charge, and r²SCAN+rVV10 takes HSE06's band edges. The defect wasn't calculated in DD-RSH-CAM.", "Across a series of dopants between the atoms in this crystal, r²SCAN+rVV10, HSE06 and DD-RSH-CAM agree on the trend of the levels that all three give as values. Among 7 dopants, 41 pairs of those levels have the same charges and lie at least 5% of the gap apart in some functional, and all three put 41 of these pairs in the same order. That leaves out any level that one of them doesn't settle, on which they may agree less. On whether a dopant can turn positive, negative, both or neither anywhere in the gap, they agree for 7 of the 7 whose stable charges all three give."]}, "run_times": {"this_property": ["Our DFT code, r²SCAN single point, 2 runs (4 atoms): 3 s (324 k-points) and 7 s (1,350 k-points) on 4 vCPUs.", "Our DFT code, r²SCAN single point with band energies, 4 runs (4 atoms): from 2 s (720 k-points, bands at 4 k-points) to 4 s (324 k-points, bands at 140 k-points) on 4 vCPUs, summing to 12 s.", "Our DFT code, HSE06 single point with band energies (4 atoms, 192 k-points, bands at 6 k-points): 12 s on 16 vCPUs (AMD EPYC).", "Our DFT code, r²SCAN DFPT Γ-point phonons, permittivity and Born charges with their ground state (4 atoms, 324 k-points, further k-points of its own for the field's response): 8 s on 4 vCPUs (Intel Xeon 6975P-C).", "pydefect, finite-size charge corrections, 32 runs: 2 to 4 s each on 4 vCPUs (AMD EPYC), summing to 98 s.", "Its runs, timed or not, include those on the perfect crystal, and the semilocal search for the defect's structures."]}}